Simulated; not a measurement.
{"material": "amorphous SiO₂/largely crystalline HfO₂ with an oxide layer of 50% Nb and 50% Sn", "family": "dipole layers between amorphous silica and largely crystalline hafnia", "design": {"dopant": "Sn", "codopant": "Nb", "share": 50}, "added_cations_1e14_per_cm2": {"Nb": 3.63, "Sn": 3.63}, "method": "Learned potentials made this structure. NEP89 quenched the two films, and PET-MAD relaxed them, and then, with every mass set to 25 u, melted the middle of the stack at 5000 K, held it at 3200 K for 4.5 ps, cooled it to 1400 K in 9 ps and then to 100 K, and relaxed it. r²SCAN at 500 eV (PAW, Γ point, dipole correction) then relaxed it for up to 12 steps, towards 0.12 eV/Å. Atoms tagged 0 stayed where the potentials put them, and those tagged 2 moved as one body. The undoped stacks' and crystalline oxides' values were calculated beforehand in the DFT code, with the same PAW files. A threshold shift is the vacuum step of a blank, which is the same stack with a layer of HfO₂, less this stack's.", "check_against_measurements": "This method missed its check: for six elements, differences between mean shifts were 0.32 V off, where 0.25 was allowed and predicting no change gives 0.44. That supports a large change's direction, and not its size. The other quantities are unchecked. No measured shift was compared for Nb. No measured shift was compared for Sn.", "limits": "There is no silicon channel, gate metal or fixed charge, and the layer was put at the interface by hand. The potentials have no explicit long-range electrostatics. PET-MAD's energies favour large dipoles more than r²SCAN's do, so it probably exaggerates differences between layers. The slab's free faces can set its gap. The melt's height is fixed by an assumed volume for each oxide, which the added thickness mostly repeats.", "note": "This is one small glass. Its step scatters from glass to glass by 0.6 to 1.2 V, depending on the layer, so only the mean of many is a prediction. A state's shares are as the DFT code divides it among the atoms, and another division would give other shares.", "zero_of_the_shifts": "The blank only adds HfO₂ to HfO₂, which should shift nothing, yet its vacuum step lies 0.26 ± 0.05 V from that of the stack with no layer, for an unknown cause. So the zero of these shifts is unsure by about that much, and those from the blank were mostly more negative than the measured ones. This layer's mean shift is negative from the blank and positive from the stack with no layer, so the calculation doesn't show which way it moves a threshold.", "threshold_shift_of_all_cells_V": {"mean": -0.095, "standard_error": 0.073, "cells": 119, "mean_from_the_stack_with_no_layer": 0.182}, "r2SCAN": {"vacuum_step_hafnia_less_silica_eV": -1.676, "slab_gap_eV": 3.249, "highest_filled_state_shares": {"O": 0.95, "Si": 0.02, "Hf": 0.0, "Sn": 0.02, "Nb": 0.0}, "lowest_empty_state_shares": {"O": 0.55, "Si": 0.02, "Hf": 0.06, "Sn": 0.32, "Nb": 0.05}, "threshold_shift_V": 0.054, "largest_force_left_eV_per_angstrom": 0.089, "dopants": {"Nb": {"effective_coordination_number": 4.36, "oxygen_bond_angstrom": 1.895, "share_of_its_oxygens_on_Si": 0.28, "share_of_its_oxygens_on_Hf": 0.56}, "Sn": {"effective_coordination_number": 4.84, "oxygen_bond_angstrom": 2.009, "share_of_its_oxygens_on_Si": 0.39, "share_of_its_oxygens_on_Hf": 0.39}}, "Si_O_Si_bridges": 42, "oxygens_on_one_Si": 12, "O_O_bonds": 0}, "structure_from_the_learned_potentials": {"cell_angstrom": [10.5, 10.5, 29.0], "elements": "O Si O Si O O O Si Si Si Si O O O O O O O Si O O O O O O O O Si Si O O O Si Si Si Si O O O O O Si O Si Si O O Si O O O Si Si Si O O Si O O O O O O O O O O Si Si O O Si O O O O Hf O Hf O Hf O O O O O O O Hf O O O O Hf O Hf Hf Hf Hf Hf O O O O O O O O Hf Hf O O O O O O O O Hf Hf O O Hf O Hf O O Hf O Hf O Hf O O Hf O Hf O Hf Hf O Hf O O Sn O O Nb O O O O O O O O Sn O Nb O Sn O Nb O O Nb Sn O O O", "tags": "11100011011101111000110011011101001011001111000111100000000100000100000112211211111112122112122122112222121111211122211212222222211211212212112211111111111111111111111111", "positions_angstrom": [[5.793, 4.322, 11.501], [3.192, 2.035, 11.83], [6.3, 2.781, 9.342], [8.991, 2.382, 6.146], [5.299, 9.043, 7.045], [9.316, 6.219, 5.06], [2.122, 1.146, 12.605], [8.473, 0.864, 11.479], [4.609, 7.704, 7.628], [10.488, 5.102, 13.443], [6.085, 1.613, 13.184], [1.866, 9.861, 9.782], [9.418, 9.768, 7.407], [5.404, 7.575, 18.251], [7.127, 5.294, 9.498], [3.407, 9.879, 15.547], [4.478, 4.869, 9.416], [3.86, 3.095, 7.933], [1.38, 1.75, 6.505], [6.755, 5.609, 5.052], [2.899, 3.649, 11.954], [4.473, 7.702, 9.223], [10.026, 8.776, 5.059], [5.055, 3.831, 5.794], [9.219, 4.148, 13.871], [8.471, 1.328, 9.909], [8.08, 2.36, 7.5], [4.712, 7.751, 10.821], [0.698, 5.647, 10.308], [9.941, 6.605, 13.874], [10.437, 7.407, 7.258], [8.03, 9.827, 11.61], [5.292, 5.45, 5.726], [2.692, 6.386, 6.077], [2.557, 0.684, 9.161], [8.342, 5.941, 8.686], [1.336, 4.696, 14.245], [9.791, 5.647, 9.45], [0.071, 2.704, 6.418], [8.96, 0.892, 5.441], [1.874, 4.732, 9.545], [0.734, 0.324, 12.805], [1.296, 7.188, 10.47], [0.933, 8.781, 10.569], [9.948, 10.167, 5.909], [8.339, 5.241, 7.245], [8.464, 3.611, 5.227], [7.376, 1.671, 8.776], [9.971, 1.074, 12.106], [0.818, 9.338, 12.098], [4.689, 1.874, 12.374], [4.161, 2.634, 6.411], [5.199, 0.071, 7.56], [8.218, 5.172, 5.626], [0.951, 0.298, 5.907], [2.693, 2.35, 5.739], [10.4, 7.28, 5.627], [2.547, 5.174, 7.17], [3.906, 0.121, 8.538], [10.067, 8.84, 9.716], [8.208, 7.57, 8.526], [5.4, 6.366, 7.093], [3.919, 6.022, 5.043], [6.625, 0.3, 8.268], [1.715, 1.569, 8.068], [2.988, 1.755, 10.272], [4.995, 1.237, 6.434], [9.597, 8.398, 8.257], [3.162, 4.442, 8.498], [3.12, 7.67, 6.971], [1.366, 6.71, 5.225], [5.957, 4.273, 9.865], [5.43, 4.472, 18.234], [1.812, 9.644, 23.953], [1.813, 6.146, 23.957], [0.167, 2.698, 20.313], [1.39, 2.639, 18.441], [1.81, 2.644, 23.953], [4.12, 7.867, 19.82], [4.186, 4.97, 14.058], [1.463, 9.626, 18.635], [5.241, 6.142, 20.372], [0.36, 7.861, 18.446], [0.672, 1.989, 16.544], [5.986, 9.244, 16.561], [4.217, 4.396, 21.944], [7.563, 3.681, 16.925], [9.466, 4.402, 21.942], [2.963, 7.895, 23.529], [2.928, 9.767, 20.063], [7.862, 5.371, 19.32], [9.47, 7.894, 21.944], [0.398, 0.868, 18.752], [2.959, 0.894, 23.526], [6.738, 0.897, 22.14], [6.802, 6.096, 17.87], [0.377, 9.644, 22.424], [5.628, 6.146, 22.428], [1.321, 6.033, 18.25], [9.366, 7.947, 19.833], [9.463, 0.901, 21.941], [1.492, 4.396, 22.139], [9.503, 9.648, 23.892], [9.501, 2.648, 23.893], [2.997, 2.55, 15.441], [9.505, 6.146, 23.899], [2.812, 0.948, 17.888], [8.453, 0.294, 17.868], [6.811, 9.559, 18.43], [9.265, 0.812, 19.833], [6.742, 4.397, 22.138], [8.195, 2.572, 19.595], [8.109, 9.667, 20.116], [2.917, 2.673, 19.846], [4.213, 0.896, 21.943], [7.064, 6.146, 23.956], [4.254, 9.647, 23.901], [0.142, 4.359, 18.293], [2.782, 4.831, 15.597], [8.209, 0.896, 23.525], [0.125, 9.536, 20.314], [4.254, 6.143, 23.897], [8.213, 7.895, 23.528], [1.497, 7.895, 22.137], [2.959, 4.394, 23.528], [7.061, 2.648, 23.955], [6.744, 7.894, 22.139], [5.624, 2.647, 22.427], [7.063, 9.644, 23.954], [4.083, 0.938, 19.714], [6.048, 0.082, 13.68], [5.625, 9.645, 22.428], [5.4, 2.729, 20.242], [5.43, 9.575, 20.09], [0.374, 2.646, 22.424], [0.98, 9.912, 16.702], [8.211, 4.396, 23.527], [1.488, 0.895, 22.137], [9.401, 4.316, 19.889], [0.376, 6.147, 22.428], [7.145, 7.866, 13.818], [4.054, 4.479, 19.751], [4.219, 7.901, 21.946], [4.251, 2.645, 23.896], [6.574, 2.78, 18.455], [7.759, 6.261, 16.113], [6.22, 7.388, 11.29], [2.245, 0.92, 15.809], [5.706, 0.984, 18.349], [7.382, 1.83, 12.201], [2.676, 4.272, 17.746], [7.942, 7.808, 18.396], [2.812, 6.179, 19.638], [3.058, 8.365, 17.983], [9.082, 8.965, 15.646], [3.73, 6.627, 11.579], [8.018, 3.152, 15.058], [0.322, 5.118, 11.822], [4.304, 8.429, 16.481], [4.24, 6.734, 15.856], [6.389, 9.092, 12.406], [1.626, 6.24, 16.375], [8.543, 7.428, 14.872], [6.235, 2.776, 14.316], [0.732, 0.343, 14.436], [4.191, 4.95, 12.265], [9.757, 0.314, 16.219], [10.414, 6.128, 20.28], [8.591, 1.32, 15.06], [4.537, 9.221, 11.497]]}, "structure_after_r2SCAN": {"cell_angstrom": [10.5, 10.5, 29.0], "elements": "O Si O Si O O O Si Si Si Si O O O O O O O Si O O O O O O O O Si Si O O O Si Si Si Si O O O O O Si O Si Si O O Si O O O Si Si Si O O Si O O O O O O O O O O Si Si O O Si O O O O Hf O Hf O Hf O O O O O O O Hf O O O O Hf O Hf Hf Hf Hf Hf O O O O O O O O Hf Hf O O O O O O O O Hf Hf O O Hf O Hf O O Hf O Hf O Hf O O Hf O Hf O Hf Hf O Hf O O Sn O O Nb O O O O O O O O Sn O Nb O Sn O Nb O O Nb Sn O O O", "tags": "11100011011101111000110011011101001011001111000111100000000100000100000112211211111112122112122122112222121111211122211212222222211211212212112211111111111111111111111111", "positions_angstrom": [[5.843, 4.293, 11.498], [3.216, 1.998, 11.811], [6.305, 2.757, 9.344], [8.991, 2.382, 6.146], [5.299, 9.043, 7.045], [9.316, 6.219, 5.06], [2.193, 1.101, 12.656], [8.538, 0.852, 11.429], [4.609, 7.704, 7.628], [10.513, 4.999, 13.371], [6.119, 1.567, 13.105], [1.864, 9.806, 9.709], [9.418, 9.768, 7.407], [5.376, 7.482, 18.074], [7.127, 5.28, 9.482], [3.424, 9.812, 15.402], [4.476, 4.839, 9.449], [3.86, 3.095, 7.933], [1.38, 1.75, 6.505], [6.755, 5.609, 5.052], [2.914, 3.604, 11.914], [4.444, 7.681, 9.216], [10.026, 8.776, 5.059], [5.055, 3.831, 5.794], [9.265, 4.017, 13.772], [8.508, 1.314, 9.866], [8.08, 2.36, 7.5], [4.747, 7.733, 10.8], [0.7, 5.616, 10.272], [9.961, 6.491, 13.821], [10.437, 7.407, 7.258], [8.116, 9.812, 11.581], [5.292, 5.45, 5.726], [2.692, 6.386, 6.077], [2.541, 0.654, 9.139], [8.342, 5.941, 8.686], [1.372, 4.586, 14.147], [9.791, 5.641, 9.432], [0.071, 2.704, 6.418], [8.96, 0.892, 5.441], [1.874, 4.703, 9.526], [0.779, 0.292, 12.738], [1.315, 7.145, 10.451], [0.958, 8.736, 10.529], [9.948, 10.167, 5.909], [8.339, 5.241, 7.245], [8.464, 3.611, 5.227], [7.385, 1.663, 8.766], [10.052, 1.068, 12.01], [0.878, 9.307, 12.052], [4.738, 1.835, 12.276], [4.161, 2.634, 6.411], [5.199, 0.071, 7.56], [8.218, 5.172, 5.626], [0.951, 0.298, 5.907], [2.693, 2.35, 5.739], [10.4, 7.28, 5.627], [2.547, 5.174, 7.17], [3.906, 0.121, 8.538], [10.071, 8.805, 9.721], [8.208, 7.57, 8.526], [5.4, 6.366, 7.093], [3.919, 6.022, 5.043], [6.625, 0.3, 8.268], [1.715, 1.569, 8.068], [2.931, 1.703, 10.276], [4.995, 1.237, 6.434], [9.597, 8.398, 8.257], [3.162, 4.442, 8.498], [3.12, 7.67, 6.971], [1.366, 6.71, 5.225], [5.974, 4.251, 9.861], [5.37, 4.343, 18.019], [1.762, 9.511, 23.773], [1.763, 6.013, 23.778], [0.126, 2.577, 20.14], [1.362, 2.518, 18.32], [1.76, 2.51, 23.774], [4.093, 7.749, 19.645], [4.231, 4.866, 14.002], [1.449, 9.484, 18.485], [5.215, 6.007, 20.17], [0.328, 7.739, 18.279], [0.658, 1.876, 16.436], [6.006, 9.119, 16.389], [4.167, 4.263, 21.764], [7.591, 3.525, 16.82], [9.416, 4.269, 21.763], [2.913, 7.762, 23.349], [2.9, 9.642, 19.919], [7.778, 5.17, 19.134], [9.42, 7.761, 21.764], [0.424, 0.731, 18.638], [2.909, 0.761, 23.346], [6.688, 0.764, 21.961], [6.742, 5.977, 17.711], [0.327, 9.511, 22.244], [5.578, 6.013, 22.248], [1.272, 5.898, 18.14], [9.335, 7.822, 19.665], [9.413, 0.768, 21.761], [1.442, 4.263, 21.959], [9.453, 9.515, 23.712], [9.451, 2.515, 23.714], [2.995, 2.497, 15.412], [9.455, 6.013, 23.72], [2.828, 0.837, 17.744], [8.48, 0.143, 17.711], [6.802, 9.442, 18.272], [9.248, 0.677, 19.657], [6.692, 4.264, 21.958], [8.157, 2.42, 19.44], [8.079, 9.542, 19.954], [2.888, 2.528, 19.728], [4.163, 0.762, 21.764], [7.014, 6.012, 23.777], [4.204, 9.514, 23.722], [0.1, 4.219, 18.126], [2.802, 4.705, 15.504], [8.159, 0.763, 23.346], [0.088, 9.398, 20.148], [4.204, 6.01, 23.717], [8.163, 7.762, 23.348], [1.447, 7.762, 21.958], [2.909, 4.26, 23.348], [7.011, 2.515, 23.775], [6.694, 7.761, 21.96], [5.574, 2.514, 22.248], [7.013, 9.511, 23.774], [4.06, 0.808, 19.544], [6.084, 0.039, 13.596], [5.575, 9.512, 22.249], [5.371, 2.627, 20.057], [5.408, 9.449, 19.924], [0.324, 2.513, 22.245], [1.01, 9.814, 16.563], [8.161, 4.263, 23.347], [1.438, 0.762, 21.957], [9.344, 4.174, 19.708], [0.326, 6.014, 22.248], [7.171, 7.798, 13.712], [3.994, 4.36, 19.558], [4.169, 7.768, 21.767], [4.201, 2.512, 23.716], [6.542, 2.682, 18.306], [7.738, 6.118, 15.975], [6.285, 7.398, 11.177], [2.273, 0.827, 15.707], [5.716, 0.859, 18.202], [7.438, 1.804, 12.156], [2.667, 4.176, 17.718], [7.898, 7.653, 18.262], [2.765, 6.097, 19.513], [3.061, 8.275, 17.819], [9.118, 8.834, 15.56], [3.794, 6.615, 11.592], [8.05, 3.046, 14.952], [0.334, 5.044, 11.761], [4.314, 8.33, 16.322], [4.246, 6.628, 15.739], [6.463, 9.067, 12.326], [1.643, 6.108, 16.282], [8.546, 7.317, 14.778], [6.248, 2.717, 14.248], [0.704, 0.263, 14.357], [4.218, 4.902, 12.213], [9.78, 0.201, 16.061], [10.358, 5.99, 20.092], [8.603, 1.208, 14.915], [4.583, 9.198, 11.482]]}, "run_times": ["melt and quench of 2 cells with the learned potential PET-MAD, 64 runs (170 atoms): 2,131 to 8,545 s each on 4 vCPUs (AMD EPYC, Intel Xeon).", "r²SCAN relaxation, 128 runs (170 atoms): 104 to 881 s each on 16 vCPUs (AMD EPYC, Intel Xeon).", "HSE06 single point, 3 runs (170 atoms): 659 to 1,040 s each on 16 vCPUs (AMD EPYC, Intel Xeon)."]}